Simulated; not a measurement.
{"formula": "Cs2AgBiBr6", "space_group": "Fm-3m", "property": "relaxed structure and ground state", "method": {"name": "vdW-DF-cx", "program": "VASP 6.6.1", "in_general": "The crystal is relaxed with density functional theory in VASP, a plane-wave PAW code, using vdW-DF-cx, a nonlocal van der Waals functional, with spin. DFT starts from a learned potential's guess (PET-MAD or PET-OMat) where that lies near the starting structure, and from the starting structure too where the guess goes far. A few collinear magnetic orders are tried wherever a moment survives, and the relaxation keeps the starting symmetry unless such an order lowers it. All this is at 0 K, for perfectly ordered crystals, without zero-point energy, spin–orbit coupling or a Hubbard U. VASP gives the energies, forces and stresses, and our own optimiser moves the atoms and the cell, with the stress corrected for the finite cutoff.", "caveats": ["Spin–orbit coupling, which is left out, may narrow or close this gap. In our tests on 266 insulators with bismuth, pooled over methods from PBE and r²SCAN to hybrids and G₀W₀, it took 0.45 eV off the gap in the median, and up to 1.7."]}, "values": {"volume_Å3_per_atom": 35.44, "density_g_per_cm3": 4.98, "formation_energy_eV_per_atom": -1.152, "band_gap_eV": 1.16, "least_direct_gap_eV": 2.25, "magnetic_order": "none"}, "structure": {"cell": {"a": 11.234}, "sites": [["Cs", "8c", 0.25, 0.25, 0.25], ["Ag", "4a", 0, 0, 0], ["Bi", "4b", 0.5, 0.5, 0.5], ["Br", "24e", 0.2465, 0, 0]], "relaxed_in": "vdW-DF-cx", "starting_structure": "a calculated one from the Materials Project", "before_relaxation": {"space_group": "Fm-3m", "cell": {"a": 11.488}, "sites": [["Cs", "8c", 0.25, 0.25, 0.25], ["Ag", "4a", 0, 0, 0], ["Bi", "4b", 0.5, 0.5, 0.5], ["Br", "24e", 0.2492, 0, 0]]}}, "notes_on_the_results": {"notes": ["Relaxed Cs₂AgBiBr₆: space group Fm-3m, 10 atoms in the primitive cell, 35.44 Å³ per atom, 4.98 g/cm³", "Neighbours: Cs has 12 Br at 3.97 Å [CsBr₁₂ cuboctahedron]. Ag has 6 Br at 2.77 Å [AgBr₆ octahedron]. Bi has 6 Br at 2.85 Å [BiBr₆ octahedron]. Br has 1 Ag at 2.77 Å, 1 Bi at 2.85 Å (Ag–Br–Bi 180°) and 4 Cs at 3.97 Å.", "Formation energy: −1.152 eV per atom, from bcc Cs (space group Im-3m), fcc Ag (space group Fm-3m), rhombohedral Bi (space group R-3m) and solid Br₂ (space group Cmce).", "Magnetism: no moments survive from a start with parallel spins.", "Band gap (vdW-DF-cx): 1.16 eV, indirect, from X to L. The least direct gap is 2.25 eV, at a point near k = (0.71, 0.49, 0.29). Spin–orbit coupling, which is left out, may narrow or close this gap. In our tests on 266 insulators with bismuth, pooled over methods from PBE and r²SCAN to hybrids and G₀W₀, it took 0.45 eV off the gap in the median, and up to 1.7. Here k is in the reciprocal axes of the conventional cell."]}, "run_times": {"this_calculation": ["VASP, vdW-DF-cx single point (10 atoms, 16 k-points, spin-polarised, light settings): 34 s on 16 vCPUs (AMD EPYC).", "The learned potential PET-OMat, finite-difference Hessian to precondition DFT's relaxation, 2 runs (10 atoms): 10 to 12 s each on 4 vCPUs (AMD EPYC).", "VASP, vdW-DF-cx relaxation, 2 runs (10 atoms): 2.1 min (16 k-points, 4 steps) and 2.1 min (4×4×4 k-mesh, 3 steps) on 16 vCPUs.", "VASP, vdW-DF-cx single point with band energies (10 atoms, 3×3×3 k-mesh, bands at 82 k-points): 3.3 min on 16 vCPUs (AMD EPYC).", "Together these used 2.2 vCPU-hours."]}}